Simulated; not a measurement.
{"property": "core-level binding energies and their shifts (XPS)", "surface": "Si₀.₅Ge₀.₅(100)-(2×1), with one H on each dimer atom", "species": "InCl3 (indium trichloride), after a reaction on the surface. Its In is bonded to 1 Ge of the surface; 1 of its Cl is bonded to 1 Si of the surface. It has gone into one of the slab's bonds. Within the slab 1 Ge–Si bond opened.", "structure_from": "r²SCAN+rVV10 in our DFT code relaxed it, after a search with a learned potential. That search was for the whole adsorbate and met this product on the way, so other products may lie lower, and the barrier to it wasn't calculated. In that functional it lies at -1.14 eV from the clean slab and the free adsorbate.", "series": ["Core levels of the products of the adsorption of the compounds MCl3 on Si₀.₅Ge₀.₅(100)-(2×1), with one H on each dimer atom, changing the central atom M"], "slab": "The slab was cut from the bulk crystal, with 7 atomic layers and an H-capped back. The lowest 2 layers and their H are held. Here its cell has 28 Si, 28 Ge, 24 H, In and 3 Cl in all, on 1.22 nm², which makes 0.82 of the added species per nm². The alloy is one random arrangement, with each layer half Ge and every dimer Si–Ge, whereas Ge gathers at a real face.", "definition": "A binding energy is the energy that takes one electron out of that atom's core shell, with the other electrons relaxed and the nuclei held, as in the main line of an X-ray photoelectron spectrum (XPS). It counts from the clean face's vacuum level, with the substrate's own lines held where they are on the clean face, as spectra are aligned in practice. A measured spectrum counts from the sample's Fermi level, and so lies several eV lower, so it's the distances between the lines here, the substrate's included, that compare with one. A shift is this line less the other, so that a positive one is a higher binding energy. Its initial-state part is the change in the depth of the shell's Kohn–Sham level without a hole, and its final-state part is the rest, which is negative where the hole is better screened. Satellites, multiplets and vibrations are left out.", "method": "Plane-wave PAW DFT in VASP 6.6.1, in r²SCAN, HSE06 and PBEsol, all on that one structure, with a cutoff of 450 eV, real-space projectors, Gaussian smearing of 0.05 eV, a shifted 2×2 mesh, and the Coulomb kernel cut off across the vacuum. The PAW files are Si_GW, Ge_d, H, In_d and Cl_GW. Each energy is the difference of two self-consistent total energies, with and without the hole (ΔSCF). The hole is spherical and has no spin, and the rest of the core is frozen. The runs have no spin. The electron leaves the slab. Our own classical correction turns the thin slab, with a hole in every cell, into a thick solid with one hole. It treats the hole as a charge in a layered dielectric (after Komsa and Pasquarello, Phys. Rev. Lett. 110, 095505, 2013), whose permittivity is the slab's own answer to a field in r²SCAN. With a hole the bands' fillings are held, with few or no empty bands, so VASP's warnings of too few bands and of their order are expected. The energy is minimised until a step gains under 3 meV, or for at most 16 steps (twice, if those still gain over 30), in PBEsol from the ground state's orbitals, and then in each other functional from the last one's. That aims at the state which grows out of the ground state, though where the hole pulls an empty level down, electrons can drift into it. Ge's 3d shell is in the valence, so a hole in its 3p shell stands in for one in 3d. HSE06 took one point of that mesh, plus r²SCAN's change from there to the whole mesh. Charges are Bader's, from critic2, and count the hole's own. They're only a rough guide to a shift, since a hole makes its atom's basin swell, and the border between two atoms of one element moves easily. So a species' gain of Bader electrons overstates what the hole draws from the slab, most of all where its atom is bonded to the surface. A bond here is a distance within about 0.4 Å of the sum of two covalent radii.", "scale": "The calculation gives only differences, so each functional is made to match one measured line of each element, which no shift depends on: In 3d5/2 at 443.9 eV from the Fermi level in indium (as given by the X-Ray Data Booklet), with HSE06 made to match r²SCAN on InMe3 gas instead; Cl 2p3/2 at 207.39 eV in HCl gas (as given by Beach, 1985); Si 2p3/2 at 107.1 eV in SiH4 gas (our estimate from the 107.3 eV that Ozaki et al., 2016 give for Si 2p, which we take for the doublet's centre); Ge 3d5/2 at 36.85 eV in GeH4 gas (our estimate from the unresolved doublet's 36.9 eV in Perry and Jolly, 1973, on a later calibration). ", "known_errors": "Our lab check was on bare and ended faces of Si, Ge, diamond and SiC, small organic molecules on Si and Ge, and bare III–V faces. r²SCAN missed 31 measured shifts between two lines of one element in one sample by 0.12 eV on average, or 25% of their mean size (HSE06 by 0.12 eV and PBEsol by 0.14 eV), and by 0.6 at most, and had the right sign in 24 of the 25 of 0.2 eV or more. It missed 6 distances between lines of unlike elements by 0.17 eV on average, or 0.06% (HSE06 by 0.16 eV and PBEsol by 0.24 eV), and by 0.3 at most. In a change of those from one species or surface to another it missed by 0.23 eV, or 25% of the changes' mean size. That met our own marks. It had no case like this one, with such a species on this sort of substrate, so these values' errors may be larger. The scale of In is set in a metallic crystal, and carries over to other materials less well. On such scales r²SCAN's binding energies of gases were off from measurements by -0.1 to +0.1 eV for Sn, -1.2 to -0.3 eV for Ti, -1.1 to -0.3 eV for Cr, +0.3 to +0.4 eV for Fe and +0.2 to +0.9 eV for Co (at most 0.3%), and no other element was tested. A distance between such a line and another element's has that error too, and shifts between like compounds should be surer. On the molecules by which we chose the PAW files, r²SCAN's shifts differed on average from those of all-electron PySCF, whose whole core relaxes, by 0.04 eV for In (2%; 3 molecules; 0.08 eV in the final-state part alone), 0.09 eV for Cl (3%; 7 molecules; 0.03 eV in the final-state part alone), 0.18 eV for Si (7%; 6 molecules; 0.11 eV in the final-state part alone) and 0.04 eV for Ge (1%; 5 molecules; 0.10 eV in the final-state part alone). In tests on a few insulators and semiconductors, a line moved by 0.03 eV on average and 0.16 at most with the holes twice as far apart, at the same coverage (21 holes, in PBEsol); by 0.03 eV on average and 0.10 at most with a thicker slab (9 holes, in PBEsol); by 0.01 eV on average and 0.08 at most with a finer k-mesh (15 holes, in PBEsol); by 0.03 eV on average and 0.13 at most with a cutoff of 600 eV and exact projectors (9 holes, in r²SCAN). Between our thin slabs of one compound, the distance of the substrate's own lines from each other varies by up to about 0.4 eV (0.7 in SrTiO₃). No shift of a surface species from a free molecule was checked against measurements, and such a one also has the error of the face's vacuum level. The lines are for this coverage, and include the field of the species in the other cells. In three PBEsol tests outside metals, a quarter of the coverage moved a line by 0.14 to 0.37 eV, or 14 to 27% of the species' change to the vacuum level. A line also depends on its structure: bonds 0.02 Å shorter moved one molecule's Hf 4f by 0.22 eV.", "substrate": {"about": "Its own lines are of a hole on one atom near the clean slab's middle, which is only 4 Å under its outermost atoms, moved by their initial-state shifts to the mean of that element's atoms there.", "binding_energy_eV": {"Si 2p3/2": {"r²SCAN": 103.95, "HSE06": 104.0, "PBEsol": 104.08}, "Ge 3d5/2": {"r²SCAN": 33.63, "HSE06": 33.68, "PBEsol": 33.69}}, "standard_deviation_of_those_atoms'_levels_in_r²SCAN_eV": {"Si": 0.18, "Ge": 0.12}, "electronic_permittivity_in_the_slab's_middle_in_r²SCAN": 12.3, "change_of_the_vacuum_level_from_the_clean_face's_in_r²SCAN_eV": 1.1}, "lines": [{"line": "In 3d5/2", "atom": "In1", "which_is": "In in Cl3In, bonded to 3 Cl, and to Ge of the surface", "atoms_like_it_with_itself": 1, "bond_lengths_ang": {"Cl": [2.34, 2.35, 2.74], "surface Ge": [2.58]}, "height_over_the_clean_face's_outermost_heavy_atom_ang": 2.4, "binding_energy_eV": {"r²SCAN": 449.6, "HSE06": 449.62, "PBEsol": 449.44}, "shifts": [{"from": "free InCl3's In bonded to 3 Cl", "eV": {"r²SCAN": -3.7, "HSE06": -3.72, "PBEsol": -3.72}, "initial-state_part_in_r²SCAN_eV": -1.58, "final-state_part_in_r²SCAN_eV": -2.12}], "in_r²SCAN": {"bader_charge_without_and_with_the_hole_e": [1.21, 1.44], "species'_gain_of_bader_electrons_with_the_hole": 0.49, "correction_for_the_hole's_images_already_included_eV": 2.77}}, {"line": "Cl 2p3/2", "atom": "Cl2", "which_is": "Cl in Cl3In, bonded to In, and to Si of the surface", "atoms_like_it_with_itself": 1, "bond_lengths_ang": {"In": [2.74], "surface Si": [2.12]}, "height_over_the_clean_face's_outermost_heavy_atom_ang": 1.9, "binding_energy_eV": {"r²SCAN": 204.37, "HSE06": 204.34, "PBEsol": 204.27}, "shifts": [{"from": "free InCl3's Cl bonded to In", "eV": {"r²SCAN": -1.56, "HSE06": -1.59, "PBEsol": -1.69}, "initial-state_part_in_r²SCAN_eV": 0.34, "final-state_part_in_r²SCAN_eV": -1.9}], "in_r²SCAN": {"bader_charge_without_and_with_the_hole_e": [-0.73, -0.04], "species'_gain_of_bader_electrons_with_the_hole": 0.28, "correction_for_the_hole's_images_already_included_eV": 2.64}}, {"line": "Cl 2p3/2", "atom": "Cl3", "which_is": "Cl in Cl3In, bonded to In", "atoms_like_it_with_itself": 2, "bond_lengths_ang": {"In": [2.35]}, "height_over_the_clean_face's_outermost_heavy_atom_ang": 3.5, "binding_energy_eV": {"r²SCAN": 202.71, "HSE06": 202.68, "PBEsol": 202.71}, "shifts": [{"from": "free InCl3's Cl bonded to In", "eV": {"r²SCAN": -3.22, "HSE06": -3.24, "PBEsol": -3.24}, "initial-state_part_in_r²SCAN_eV": -1.62, "final-state_part_in_r²SCAN_eV": -1.6}], "in_r²SCAN": {"bader_charge_without_and_with_the_hole_e": [-0.6, 0.09], "species'_gain_of_bader_electrons_with_the_hole": 0.33, "correction_for_the_hole's_images_already_included_eV": 2.98}}, {"line": "Si 2p3/2", "atom": "Si4", "which_is": "surface Si bonded to H, Si and Ge, and to Cl of the species", "atoms_like_it_with_itself": 1, "bond_lengths_ang": {"H": [1.49], "Si": [2.35], "Ge": [2.39], "species Cl": [2.12]}, "height_over_the_clean_face's_outermost_heavy_atom_ang": -0.1, "binding_energy_eV": {"r²SCAN": 105.17, "HSE06": 105.24, "PBEsol": 105.12}, "shifts": [{"from": "the substrate's own line", "eV": {"r²SCAN": 1.21, "HSE06": 1.24, "PBEsol": 1.04}, "initial-state_part_in_r²SCAN_eV": 0.78, "final-state_part_in_r²SCAN_eV": 0.43}], "in_r²SCAN": {"bader_charge_without_and_with_the_hole_e": [1.21, 0.35], "correction_for_the_hole's_images_already_included_eV": 2.42}}, {"line": "Ge 3d5/2", "atom": "Ge5", "which_is": "surface Ge bonded to H and 2 Ge, and to In of the species", "atoms_like_it_with_itself": 1, "bond_lengths_ang": {"H": [1.55], "Ge": [2.43, 2.44], "species In": [2.58]}, "height_over_the_clean_face's_outermost_heavy_atom_ang": 0.1, "binding_energy_eV": {"r²SCAN": 33.8, "HSE06": 33.85, "PBEsol": 33.83}, "shifts": [{"from": "the substrate's own line", "eV": {"r²SCAN": 0.16, "HSE06": 0.17, "PBEsol": 0.15}, "initial-state_part_in_r²SCAN_eV": -0.01, "final-state_part_in_r²SCAN_eV": 0.17}], "in_r²SCAN": {"bader_charge_without_and_with_the_hole_e": [0.18, -0.07], "correction_for_the_hole's_images_already_included_eV": 2.49}}], "agreement_of_the_functionals": {"shifts_whose_sign_they_agree_on": 5, "shifts_whose_sign_they_disagree_on": 0, "their_mean_span": "0.08 eV, or 4% of the shifts' mean size"}, "clean_face's_top_atoms'_binding_energies_in_r²SCAN_eV": ["Ge bonded to H, 2 Ge and Si, 0.0 Å deep: 33.85", "Si bonded to H and 3 Ge, 0.0 Å deep: 104.17", "Ge bonded to H, 2 Si and Ge, 0.0 Å deep: 33.84", "Ge bonded to H and 3 Si, 0.0 Å deep: 33.86", "Si bonded to H, Si and 2 Ge, 0.1 Å deep: 104.14", "Si bonded to H, 2 Si and Ge, 0.1 Å deep: 104.13", "Ge bonded to Si and 3 Ge, 1.2 Å deep: 33.63", "Si bonded to Si and 3 Ge, 1.3 Å deep: 103.95"], "structure": {"about": "In Å, with z along the outward normal. The atoms with lines are numbered, and the rest of the species and the slab's nearest atoms follow.", "cell_ang": [[11.067, 0.0, 0.0], [0.0, 11.067, 0.0], [0.0, 0.0, 24.0]], "atoms": ["In1 0.00 0.00 0.00", "Cl2 -1.74 2.07 -0.47", "Cl3 -1.66 -1.28 1.07", "Si4 -2.30 2.41 -2.49", "Ge5 0.82 -0.78 -2.32", "Cl 1.30 1.31 1.44", "H -3.34 3.44 -2.25", "H 1.89 -1.83 -1.94", "Si -0.63 3.49 -3.74", "Ge -3.44 0.64 -3.61", "Ge -0.77 -2.05 -3.64", "Ge 2.06 0.79 -3.71", "H -2.26 -3.45 -1.06", "H 3.26 2.23 -1.02", "Si -2.07 4.93 -4.98"]}, "run_times": ["the ground state of a slab in VASP, in PBEsol and then r²SCAN, with its answer to a field (84 atoms): 628 s on 16 vCPUs (Intel Xeon).", "the ground state of a slab in VASP, in PBEsol and then r²SCAN and then HSE06 (84 atoms): 1,391 s on 16 vCPUs (AMD EPYC).", "a core hole of a slab in VASP, in PBEsol and then r²SCAN, 5 runs (84 atoms): 405 to 535 s each on 16 vCPUs (AMD EPYC, Intel Xeon).", "a core hole of a slab in VASP, in PBEsol and then r²SCAN and then HSE06, 5 runs (84 atoms): 861 to 1,182 s each on 16 vCPUs (AMD EPYC, Intel Xeon)."]}